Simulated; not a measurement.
{"formula": "CaHfGeO5", "space_group": "C2/c", "property": "Seebeck coefficient against doping and temperature", "of": {"carriers": "holes"}, "method": {"name": "Boltzmann equation at a constant relaxation time, on HSE06's bands with spin–orbit coupling, as our own script fitted them to its levels and r²SCAN's", "program": "The DFT code and BoltzTraP2 26.3.1", "known_error": "In our only tests with gaps over 1 eV in r²SCAN, on three oxides and TiCoSb, whose gaps reach 2.2 eV, it fell short of all 14 measured coefficients, typically by a third."}, "notes": ["BoltzTraP2 interpolated the bands from 345 k-points that symmetry leaves distinct, and misses further points near the edges by about 3 meV.", "Each mass is that of one parabolic band with as many holes and the same conductivity or Seebeck coefficient.", "While one sign of carrier conducts, the coefficient depends on how the relaxation time changes with energy, and not on its length. The second set of values has scattering in proportion to the density of states, which in doped crystals missed measurements by more, nearly always falling short, and sometimes had the wrong sign.", "Doping only moves the Fermi level in the static crystal's bands, which is crude at 10²¹ per cm³. Phonon drag and polarons are left out, and whether the crystal can be so doped or so heated isn't calculated.", "The remaining notes are on the crystal's structure and ground state.", "The gap in r²SCAN is typically 20 to 30% too narrow, by our tests."], "caution": "Some of these results are doubtful; see the notes after them.", "values": {"net_doping_per_cm3": [1e+18, 1e+19, 1e+20, 1e+21], "seebeck_coefficient_microvolt_per_K": {"300 K": [677, 479, 287, 118], "600 K": [768, 570, 372, 181], "900 K": [812, 613, 415, 220]}, "seebeck_coefficient_with_scattering_by_density_of_states_microvolt_per_K": {"300 K": [574, 377, 190, 57], "600 K": [693, 494, 298, 118], "900 K": [753, 555, 357, 166]}, "seebeck_coefficient_by_axis_microvolt_per_K": {"best conducting": {"300 K": [676, 478, 286, 111], "600 K": [758, 560, 362, 168], "900 K": [799, 600, 402, 206]}, "second": {"300 K": [751, 555, 374, 245], "600 K": [876, 678, 479, 279], "900 K": [886, 687, 488, 286]}, "third": {"300 K": [638, 441, 255, 160], "600 K": [821, 623, 428, 252], "900 K": [878, 680, 482, 288]}}, "conductivity_over_relaxation_time_1e18_per_ohm_m_s": {"300 K": [0.022, 0.22, 2.1, 17], "600 K": [0.014, 0.14, 1.4, 12], "900 K": [0.0098, 0.098, 0.97, 8.8]}, "conductivity_over_relaxation_time_by_axis_1e18_per_ohm_m_s": {"best conducting": {"300 K": [0.062, 0.62, 6.0, 49], "600 K": [0.038, 0.38, 3.7, 32], "900 K": [0.025, 0.25, 2.5, 22]}, "second": {"300 K": [0.002, 0.019, 0.19, 2.3], "600 K": [0.003, 0.03, 0.3, 3.3], "900 K": [0.0032, 0.032, 0.32, 3.3]}, "third": {"300 K": [0.0019, 0.019, 0.17, 1.1], "600 K": [0.0013, 0.013, 0.13, 1.3], "900 K": [0.0013, 0.013, 0.12, 1.2]}}, "fermi_level_below_the_valence_band_top_eV": {"300 K": [-0.13, -0.07, -0.01, 0.07], "600 K": [-0.34, -0.22, -0.1, 0.03], "900 K": [-0.58, -0.4, -0.22, -0.03]}, "conductivity_mass_in_electron_masses": {"300 K": [1.3, 1.3, 1.3, 1.6], "600 K": [2.0, 2.0, 2.0, 2.3], "900 K": [2.9, 2.9, 2.9, 3.2]}, "seebeck_mass_in_electron_masses": {"300 K": [4.1, 4.2, 4.3, 4.4], "600 K": [4.2, 4.2, 4.2, 4.1], "900 K": [3.9, 3.9, 3.9, 3.8]}, "highest_power_factor_over_relaxation_time_1e10_W_per_m_K2_s": {"300 K": 27, "600 K": 40, "900 K": 43}, "doping_at_that_power_factor_per_cm3": {"300 K": 5e+20, "600 K": 1e+21, "900 K": 1e+21}, "seebeck_coefficient_at_that_power_factor_microvolt_per_K": {"300 K": 161, "600 K": 184, "900 K": 220}, "gap_of_these_bands_eV": 5.61}, "structure": {"cell": {"a": 6.829, "b": 9.104, "c": 7.44, "beta": 113.41}, "sites": [["Ca", "4e", 0, 0.3295, 0.25], ["Hf", "4a", 0, 0, 0], ["Ge", "4e", 0, 0.6788, 0.25], ["O", "4e", 0, 0.0838, 0.25], ["O", "8f", 0.1112, 0.2104, 0.6212], ["O", "8f", 0.1796, 0.4425, 0.9179]], "relaxed_in": "r²SCAN", "starting_structure": "a calculated one from the Alexandria database"}, "ground_state": {"method": "r²SCAN", "program": "dft", "energy_above_hull_meV_per_atom": 0, "magnetic_order": "none"}, "notes_on_the_results": {"notes": ["The bands are r²SCAN's, corrected by a fit to HSE06's own levels at 40 k-points. Near the edges the fit misses a point that is left out of it by about 2 meV, on average.", "The bands have a gap of 5.61 eV, against a gap of 4.51 eV in r²SCAN with spin–orbit coupling.", "Within 0.3 eV of their top, the valence bands have maxima at Γ (one valley), at a point near k = (0, 0.28, 0) (2 valleys, 0.13 eV lower) and at a point near k = (0.53, 0, −0.47) (2 valleys, 0.17 eV lower). Here k is in the reciprocal axes of the conventional cell. Valleys with a barrier of under 15 meV between them count as one.", "The values without an axis are for grains of all orientations side by side. In so low a symmetry the axes are the conductivity's principal ones, which are found anew at each doping and temperature. It can conduct under 5% as well along the second and along the third as it does at best, so the coefficient there is of little use.", "The highest power factor is sought among the dopings of 10¹⁷ to 10²¹ per cm³ that give the coefficient the carriers' own sign, and leave the Fermi level within 0.5 eV of the gap. At 900 K it is still rising at one of those limits."]}, "run_times": {"this_property": ["r²SCAN+SOC single point with band energies, 7 runs (16 atoms, 45 k-points): from 13 s (bands at 10 k-points) to 52 s (bands at 83 k-points) on 16 vCPUs (AMD EPYC), summing to 3.5 min.", "Gaussian-process model of a hybrid's correction to the bands, 3 runs: 3 s each on 4 vCPUs (Intel Xeon), summing to 9 s.", "HSE06+SOC single point with band energies, 3 runs (16 atoms, 3×3×3 k-mesh, light settings): from 97 s (bands at 9 k-points) to 1.7 min (bands at 12 k-points) on 16 vCPUs (AMD EPYC), summing to 5.0 min.", "BoltzTraP2, band interpolation and Boltzmann transport (16 atoms, 11 bands, 345 irreducible k-points): 7 s on 4 vCPUs (Intel Xeon).", "BoltzTraP2, band interpolation and search for valleys (16 atoms, 11 bands, 345 irreducible k-points): 3 s on 4 vCPUs (Intel Xeon).", "Together these used 2.3 vCPU-hours."]}}